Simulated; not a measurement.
{"formula": "Rb2ZnCl4", "space_group": "Pnma", "property": "Bader charges", "method": {"name": "r²SCAN+rVV10, with Bader's analysis of the density", "program": "our DFT code", "known_error": "In our tests on over 100 crystals, our DFT code's and VASP's mean charges of an element differed by 0.01 e in the median, and by about 0.3 e at most, in perchlorates, where our DFT code's match a calculation with all the electrons."}, "notes": ["A Bader charge is not an oxidation state: in a salt it's usually smaller, and in an alloy it also counts how the atoms share the space.", "Our own script averages the atoms' charges, and gives any maximum of the density on a bond between two like atoms of a non-metal or metalloid to those atoms.", "The remaining notes are on the crystal's structure and ground state.", "The gap of a halide in r²SCAN+rVV10 is typically 25 to 35% too narrow, by our tests."], "structure": {"cell": {"a": 9.227, "b": 7.094, "c": 12.514}, "sites": [["Rb", "4c", 0.0199, 0.25, 0.1743], ["Rb", "4c", 0.3728, 0.25, 0.9134], ["Zn", "4c", 0.2737, 0.25, 0.5766], ["Cl", "4c", 0.0163, 0.25, 0.9088], ["Cl", "4c", 0.1851, 0.25, 0.4077], ["Cl", "8d", 0.1758, 0.5061, 0.6543]], "relaxed_in": "r²SCAN+rVV10", "starting_structure": "a calculated one from the Materials Project"}, "values": {"mean_charges_e": {"Rb": 0.88, "Zn": 1.15, "Cl": -0.73}, "mean_basin_volumes_Å3": {"Rb": 28.2, "Zn": 12.2, "Cl": 34.0}}, "ground_state": {"method": "r²SCAN+rVV10", "program": "our DFT code", "energy_above_hull_meV_per_atom": 0, "magnetic_order": "none"}, "notes_on_the_results": {"notes": ["The remaining notes are on the crystal's structure and ground state.", "The crystal's relaxation began in space group Pna2_1 with 28 atoms in the primitive cell, and ended within 0.03 Å of the higher symmetry of space group Pnma."]}, "run_times": {"this_property": ["Our DFT code, r²SCAN+rVV10 single point with Bader charges (28 atoms, 48 k-points): 37 s on 16 vCPUs (AMD EPYC)."]}}